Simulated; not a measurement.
{"formula": "Na3MnCr3Se8", "space_group": "R-3m", "property": "band gap", "method": {"name": "HSE06, without phonons or spin–orbit coupling", "program": "dft", "known_error": "In our tests on 44 magnetic insulators of 3d metals, HSE06 missed the measured gap, mostly an edge of absorption, by 0.7 eV on average, and was usually too wide."}, "notes": ["The least direct gap is taken within one spin.", "HSE06's band edges were sought on its k-mesh, at points where the ground state's bands lie at or near their edges, and where its own levels pointed to a narrower gap. So a place that symmetry doesn't fix is usually taken from those bands, and is only rough.", "HSE06 can open a false gap in a magnetic chalcogenide, pnictide or intermetallic compound of V, Cr, Fe, Co or Ni that is really a metal, or make a real gap far too wide: in one of our tests three times the measured one.", "Coordinates of k are in the reciprocal axes of the conventional cell.", "The remaining notes are on the crystal's structure and ground state.", "r²SCAN can choose the wrong magnetic order, or give one to a crystal that really has none."], "caution": "The crystal's structure or ground state is in some doubt; see the notes after the results.", "values": {"band_gap_eV": 0.06, "gap_type": "indirect", "valence_top_at": "Γ", "conduction_bottom_at": "zone-boundary point k = (0, 0.5, 1)", "least_direct_gap_eV": 0.76, "least_direct_gap_at": "near k = (0, 0.41, 0.92)"}, "structure": {"cell": {"a": 7.417, "c": 20.598}, "sites": [["Na", "9d", 0.5, 0, 0.5], ["Mn", "3a", 0, 0, 0], ["Cr", "9e", 0.5, 0, 0], ["Se", "6c", 0, 0, 0.2657], ["Se", "18h", 0.1656, 0.8344, 0.0663]], "relaxed_in": "r²SCAN", "starting_structure": "a calculated one from the Alexandria database"}, "ground_state": {"method": "r²SCAN", "program": "dft", "energy_above_hull_meV_per_atom": 0, "band_gap_eV": 0.08, "magnetic_order": "ferromagnetic", "kind_of_order_is_decided_in_this_method": false}, "notes_on_the_results": {"notes": ["Both edges belong to the majority spin.", "The remaining notes are on the crystal's structure and ground state.", "The magnetic order is undecided, since the lowest states are too close to rank with confidence.", "The gap depends on the order: in r²SCAN and on the same k-points, another state, with opposed spins and no net moment, has a gap of 0.35 eV.", "Calculated moments can open a gap as narrow as this crystal's in one that is really a metal, as r²SCAN's do in TaSe₂, though a real gap may also be wider."]}, "run_times": {"this_property": ["HSE06 single point with band energies, 6 runs (15 atoms, 25 k-points, spin-polarised): from 66 s (bands at 4 k-points) to 3.3 min (bands at 12 k-points) on 16 vCPUs (Intel Xeon), summing to 13 min.", "PBEsol+U single point, 6 runs (15 atoms, 2×2×2 k-mesh, spin-polarised): 14 to 23 s each on 4 vCPUs (Intel Xeon), summing to 1.7 min.", "PBEsol+U search for the lowest filling of the orbitals (15 atoms, 2×2×2 k-mesh, spin-polarised, light settings): 20 s on 4 vCPUs (Intel Xeon).", "Together these used 3.7 vCPU-hours."]}}